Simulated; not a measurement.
{"formula": "TiGeSe3", "space_group": "P-1", "property": "effective masses", "method": {"name": "r²SCAN+rVV10 without spin–orbit coupling or phonons, as the bare bands' conductivity masses, averaged over each edge's carriers at 300 K", "program": "The DFT code and BoltzTraP2 26.3.1", "known_error": "We have no test on magnets, whose masses depend strongly on the functional."}, "notes": ["A carrier's mass is the harmonic mean over directions.", "The distance to the next band is the least at one k-point, among the states within 0.1 eV of the edge.", "The moments are held in their order, which a real crystal may have lost at 300 K. Another order, even of nearly the same energy, can halve or double a heavy mass.", "The remaining notes are on the crystal's structure and ground state.", "r²SCAN+rVV10 can choose the wrong magnetic order, or give one to a crystal that really has none."], "caution": "Some of these results are doubtful; see the notes after them.", "values": {"electron_mass_mₑ": 2.5, "electron_masses_by_direction_mₑ": {"at 3° from [1−10]": 1.2, "at 3° from [110]": 3.0, "at 2° from the normal to the ab plane": 26}, "electron_mass_within_layers_mₑ": 1.7, "electron_density_of_states_mass_mₑ": 5.5, "effective_density_of_conduction_states_at_300_K_per_cm3": 3.3e+20, "distance_to_the_next_conduction_band_of_its_spin_eV": 0.01, "hole_mass_mₑ": 1.1, "hole_masses_by_direction_mₑ": {"at 5° from [1−10]": 0.53, "at 12° from [110]": 1.8, "at 11° from the normal to the ab plane": 6.2}, "hole_mass_within_layers_mₑ": 0.82, "hole_density_of_states_mass_mₑ": 2.4, "effective_density_of_valence_states_at_300_K_per_cm3": 9.1e+19, "distance_to_the_next_valence_band_of_its_spin_eV": 0.04}, "structure": {"cell": {"a": 6.35, "b": 6.358, "c": 7.46, "alpha": 64.99, "beta": 89.96, "gamma": 60.91}, "sites": [["Ti", "2i", 0.1551, 0.1542, 0.4986], ["Ge", "2i", 0.4347, 0.6246, 0.3198], ["Se", "2i", 0.0494, 0.6684, 0.2477], ["Se", "2i", 0.2301, 0.6832, 0.7636], ["Se", "2i", 0.4176, 0.0331, 0.2474]], "relaxed_in": "r²SCAN+rVV10", "starting_structure": "a calculated one from the Alexandria database"}, "ground_state": {"method": "r²SCAN+rVV10", "program": "dft", "energy_above_hull_meV_per_atom": 72, "magnetic_order": "antiferromagnetic", "kind_of_order_is_decided_in_this_method": false}, "notes_on_the_results": {"notes": ["HSE06 puts a band edge in another valley, so the masses may differ from these.", "The gap of these bands, 0.27 eV, is well under HSE06's, 1.28, but HSE06 can overstate the gaps of such compounds, so either may be the nearer.", "The real crystal may be a metal, without these band edges.", "The magnetic cell is twice as large as the crystal's primitive cell. That folds the bands, so the next band can be the same one, brought from another wavevector.", "The remaining notes are on the crystal's structure and ground state.", "The crystal's relaxation began in space group R-3 with 10 atoms in the primitive cell, and didn't keep that symmetry.", "Another structure of this formula, one built by analogy with a form of TiGeS₃, in space group Pnma, lies 62 meV per atom below the crystal.", "The magnetic order is undecided, since the states that were compared may fill their orbitals differently.", "Calculated moments can open a gap as narrow as this crystal's in one that is really a metal, as r²SCAN's do in TaSe₂, though a real gap may also be wider."]}, "run_times": {"this_property": ["r²SCAN+rVV10 single point with band energies, 6 runs (20 atoms, 90 k-points, spin-polarised): from 27 s (bands at 2 k-points) to 2.5 min (bands at 265 k-points) on 16 vCPUs, summing to 9.3 min.", "BoltzTraP2, band interpolation and Boltzmann transport (20 atoms, 12 bands, 589 irreducible k-points): 14 s on 4 vCPUs (AMD EPYC).", "Together these used 2.5 vCPU-hours."]}}